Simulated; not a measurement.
{"formula": "La3Ru2Sn7", "space_group": "Cmmm", "property": "Mössbauer parameters", "of": {"nucleus": "119Sn"}, "method": {"name": "r²SCAN", "program": "dft", "known_error": "In our tests its isomer shifts missed 27 measured ones by 0.12 mm/s on average, and its splittings were typically a quarter off, and too large for tin(II)."}, "notes": ["The parameters are for atoms at rest. Velocities are for the γ ray of 23.87 keV. The splitting has the sign of eQVzz, for the excited level's tabulated quadrupole moment Q of −132 mb (Stone, IAEA, INDC(NDS)-0833, 2021). A site's number counts its element's sites in the structure's order.", "The isomer shift is against CaSnO₃ or SnO₂, from the density at the nucleus by a straight line that is fitted to the measured shifts of 27 sites. How well it ranks similar crystals hasn't been tested.", "Spin–orbit coupling is left out, which can move the gradients at and beside Sn. In our tests it moved some heavy elements' by next to nothing, and Bi's in Bi₂Se₃ by over half."], "structure": {"cell": {"a": 4.722, "b": 27.978, "c": 4.711}, "sites": [["La", "2a", 0, 0, 0], ["La", "4j", 0, 0.3169, 0.5], ["Ru", "4i", 0, 0.1267, 0], ["Sn", "2c", 0.5, 0, 0.5], ["Sn", "4i", 0, 0.2187, 0], ["Sn", "4i", 0, 0.4126, 0], ["Sn", "4j", 0, 0.0874, 0.5]], "relaxed_in": "r²SCAN", "starting_structure": "a calculated one from the Alexandria database"}, "values": {"sites": {"Sn1": {"isomer_shift_mm_per_s": 2.3, "quadrupole_splitting_mm_per_s": -0.98, "Vzz_1e21_V_per_m2": 11.8, "asymmetry": 0.0, "Vzz_axis": "along b"}, "Sn2": {"isomer_shift_mm_per_s": 1.91, "quadrupole_splitting_mm_per_s": -1.19, "Vzz_1e21_V_per_m2": 14.2, "asymmetry": 0.27, "Vzz_axis": "along a"}, "Sn3": {"isomer_shift_mm_per_s": 2.04, "quadrupole_splitting_mm_per_s": -2.45, "Vzz_1e21_V_per_m2": 28.7, "asymmetry": 0.44, "Vzz_axis": "along c"}, "Sn4": {"isomer_shift_mm_per_s": 2.02, "quadrupole_splitting_mm_per_s": -2.44, "Vzz_1e21_V_per_m2": 28.5, "asymmetry": 0.42, "Vzz_axis": "along a"}}, "mean_isomer_shift_mm_per_s": 2.03}, "ground_state": {"method": "r²SCAN", "program": "dft", "energy_above_hull_meV_per_atom": 20, "magnetic_order": "none"}, "notes_on_the_results": {"notes": ["By Löwdin's projections, Sn2's valence shell holds 1.37 s and 2.86 p electrons, of which the p orbital along the axis of Vzz holds 0.84 electrons, and the two across it 1.01 each on average; Sn3's valence shell holds 1.41 s and 2.61 p electrons, of which the p orbital along the axis of Vzz holds 0.71 electrons, and the two across it 0.95 each on average; Sn4's valence shell holds 1.40 s and 2.61 p electrons, of which the p orbital along the axis of Vzz holds 0.71 electrons, and the two across it 0.95 each on average. These counts move charge from anions to cations, so they compare only between sites with like neighbours, and to about 0.03 electron. In our tests such counts followed large changes of a gradient, but not always those of about 10%. In a few test crystals an s electron was worth about +3.6 mm/s of shift, and a p electron −0.4.", "The remaining notes are on the crystal's structure and ground state.", "The crystal's relaxation began in space group P2/m with 12 atoms in the primitive cell, and ended within 0.03 Å of the higher symmetry of space group Cmmm."]}, "run_times": {"this_property": ["r²SCAN single point with electric field gradients, 2 runs (12 atoms): 17 s (324 k-points) and 31 s (672 k-points) on 16 vCPUs (AMD EPYC).", "r²SCAN single point (12 atoms, 324 k-points): 23 s on 16 vCPUs (AMD EPYC).", "Together these used 19 vCPU-minutes."]}}